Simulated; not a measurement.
{"formula": "Sr3Al2P4", "space_group": "C2/c", "property": "point defect", "of": {"defect": "P on Al's site"}, "method": {"name": "r²SCAN supercell at one k-point, searched from several starting structures in PBEsol, corrected for its size, and set against HSE06's band edges", "program": "VASP 6.6.1, with our DFT code for the band edges and the permittivity, and pydefect 0.10.1 for the correction", "known_error": "This sort of defect wasn't checked systematically, but donors' levels deeper than 0.1 eV were 0.4 eV from measured ones on average, and anion vacancies' 0.6 eV; formation energies were 0.5 eV off for Schottky and Frenkel pairs, nearly all in halides, and a like calculation of neutral oxygen vacancies was 0.8 eV off."}, "notes": ["Charges from +2 to −2 were calculated, in a supercell of 54 atoms whose images lie 10.2 Å apart. There, at one mean-value k-point, away from Γ, VASP relaxed 19 defect structures with PBEsol, and then, with r²SCAN, the best at each charge that the defect held. A relaxation stops, often at its first step in the second functional, once it is predicted to gain under 4 meV more in the first or 8 meV in the second, and that gain is counted. One that runs out of steps may have up to 50 meV left. The size correction (after Kumagai and Oba) uses a static permittivity of 13.3 to 17.2 by axis.", "Only the nearest neighbours are listed, so longer bonds may be left out.", "The remaining notes are on the crystal's structure and ground state.", "The gap in r²SCAN is typically 20 to 30% too narrow, by our tests."], "caution": "Some of these results are doubtful; see the notes after them.", "structure": {"cell": {"a": 13.199, "b": 10.184, "c": 6.682, "beta": 91.21}, "sites": [["Sr", "4e", 0, 0.0983, 0.25], ["Sr", "8f", 0.1226, 0.3692, 0.5427], ["Al", "8f", 0.2051, 0.1231, 0.9197], ["P", "8f", 0.1186, 0.3225, 0.0237], ["P", "8f", 0.1608, 0.0789, 0.5789]], "relaxed_in": "r²SCAN", "starting_structure": "a calculated one from the Materials Project"}, "values": {"host_band_gap_eV": 1.98, "stable_charges": [2, 0, -2], "further_charges_may_be_stable": true, "transition_levels": [{"charges": "+2/0", "above_valence_band_eV": 0.79, "below_conduction_band_eV": 1.18}, {"charges": "0/-2", "above_valence_band_eV": 1.62, "below_conduction_band_eV": 0.35}], "formation_energy_with_fermi_level_at_valence_band_top_eV": {"+2": -0.2, "+1": 0.63, "0": 1.38, "-1": 3.08, "-2": 4.62}, "formation_energy_with_fermi_level_in_mid_gap_eV": 1.38, "growth_for_these_energies": {"favours_the_defect": "most", "chemical_potentials_from_elements_at_0_K_eV": {"P": -0.27, "Al": -1.34}, "in_equilibrium_with": ["solid SrP₂ from the Materials Project"]}, "opposite_growth": {"chemical_potentials_from_elements_at_0_K_eV": {"P": -1.86, "Al": -0.06}, "in_equilibrium_with": ["solid Sr₃AlP₃ (structure by analogy)", "solid SrAl₄ from the Materials Project"], "adds_to_formation_energy_eV": 2.86}, "capture_of_a_carrier": {"charge_before": 2, "captures": "electron", "zero_phonon_line_eV": 1.15, "relaxation_energy_eV": 0.48, "mean_phonon_energy_meV": 26, "huang_rhys_factor": 18.6, "classical_barrier_to_nonradiative_capture_eV": 0.24, "emission_peak_if_radiative_eV": 0.67, "emission_width_at_300_K_eV": 0.38}}, "ground_state": {"method": "r²SCAN", "program": "our DFT code", "energy_above_hull_meV_per_atom": 0, "magnetic_order": "none"}, "notes_on_the_results": {"notes": ["Aligned by the mean electrostatic potential, HSE06's valence-band top lies 0.28 eV below r²SCAN's, and its conduction-band bottom 0.07 eV above r²SCAN's, whose gap is 1.62 eV with the supercell's settings. Unless it is said below, a deep level stays put while those edges move, so its depth changes by that edge's shift.", "The level (+2/0) takes more than one electron at once, but there the charge +1 lies 0.04 eV higher, so near that a negative U isn't shown. The level (0/−2) takes more than one electron at once, but there the charge −1 lies 0.07 eV higher, so near that a negative U isn't shown.", "At a charge of +2, it has 4 P at 2.22 Å, where Al had 4 P at 2.38 to 2.44 Å. At a charge of 0, it has 3 P at 2.20 to 2.26 Å, where Al had 4 P at 2.38 to 2.44 Å (of which 1 P is now 3.19 Å away), and lies 0.3 Å off the site. At a charge of −2, it has 2 P at 2.20 to 2.28 Å, where Al had 4 P at 2.38 to 2.44 Å (of which 2 P are now 2.98 to 3.54 Å away), and lies 0.7 Å off the site.", "At a charge of +2 the defect can capture an electron from the conduction-band bottom, which frees 1.15 eV. The atoms then move, by 3.6 amu^½ Å in mass-weighted distance, and give 0.48 eV to phonons, so the emission peaks at 0.67 eV. Of that relaxation, 0.11 eV is the correction for the cell's size, mostly for the ions' polarisation beyond it. The motion and its forces are only those within the cell. By the forces that set off that motion, the phonons' mean energy is 26 meV, and so the Huang–Rhys factor is 19. That makes the band 0.26 eV wide at half its height in the cold, and 0.38 eV at 300 K. The two states' parabolas cross 0.24 eV up, which is the classical barrier to capture without light. Any error in HSE06's gap passes into these energies. This capture is at the level (+2/+1), 0.83 eV above the valence-band top and 1.15 eV below the conduction-band bottom. That isn't among the levels above, since the state at a charge of +1 misses being stable by 0.04 eV where it comes nearest. In that state, with one unpaired electron and 60% of the atoms' spin on two P, it has 4 P at 2.22 to 2.61 Å, where Al had 4 P at 2.38 to 2.44 Å. Stiff modes rule the phonons' mean energy, so the Huang–Rhys factor is a lower bound. In our tests in GaN, this method's emission peaks were 0.15 to 0.9 eV too low.", "With the Fermi level less than 0.10 eV above the valence-band top its energy is below zero, so it would form until it had pushed the Fermi level back.", "The remaining notes are on the crystal's structure and ground state.", "Learned potentials relaxed some other structures of this formula and put them higher, and DFT didn't calculate them, so one may still be lower."]}, "run_times": {"this_property": ["Our DFT code, r²SCAN single point (18 atoms, 24 k-points): 9 s on 4 vCPUs (AMD EPYC).", "Our DFT code, HSE06 single point (18 atoms, 36 k-points): 84 s on 32 vCPUs (AMD EPYC).", "Our DFT code, r²SCAN single point with band energies (18 atoms, 50 k-points, bands at 4 k-points): 13 s on 4 vCPUs (AMD EPYC).", "Our DFT code, r²SCAN DFPT Γ-point phonons, permittivity and Born charges with their ground state (18 atoms, 32 k-points, further k-points of its own for the field's response): 81 s on 16 vCPUs (AMD EPYC).", "pydefect, finite-size charge corrections, 20 runs: 3 s each on 4 vCPUs (AMD EPYC), summing to 60 s.", "Its runs, timed or not, include those on the perfect crystal, and any on an element, but not those behind its hull of competing phases."]}}